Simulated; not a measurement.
{"material": "amorphous Ta₆₁Zr₂₆N₁₃", "nominal_atomic_percent": {"N": 13.0, "Ta": 61.0, "Zr": 26.0}, "how_its_cells_were_made": "The learned potential PET-MAD-S 1.6 cooled 6 melts of about 100 atoms (starting temperature 4400 to 4500 K) at 99 to 300 K/ps, with its pressure corrected to DFT's, to 45% of their starting temperature, and then to 300 K in a few ps. VASP, in r²SCAN at one k-point, without spin, then relaxed each glass's atoms and volume at 0 K. Springs keep nitrogen atoms from pairing while a cell is hot, so a real melt might lose that nitrogen as gas. So fast a quench leaves more disorder than a real glass has, and the composition may really crystallise or unmix.", "cell": "Number 3 of 6. One cell's values scatter about the glass's.", "atoms_in_the_cell": {"N": 13, "Ta": 61, "Zr": 26}, "structure": {"method": "A learned potential's quench, relaxed in r²SCAN by VASP.", "cubic_cell_side_angstrom": 12.172, "positions_angstrom": {"N": [[0.47, 2.16, 9.85], [0.83, 5.35, 3.37], [4.2, 0.33, 1.97], [8.35, 9.94, 10.08], [6.22, 2.22, 0.24], [10.7, 9.98, 8.74], [9.8, 1.03, 4.17], [5.93, 0.51, 8.73], [1.9, 1.45, 1.26], [8.52, 0.92, 10.0], [3.43, 9.57, 1.46], [0.15, 5.62, 6.45], [9.17, 9.55, 3.63]], "Ta": [[3.45, 7.71, 2.63], [2.53, 5.31, 0.16], [0.56, 4.37, 9.85], [3.67, 9.28, 5.46], [0.49, 9.42, 9.6], [3.7, 4.31, 9.94], [10.93, 5.54, 2.99], [12.14, 0.49, 0.91], [1.02, 10.36, 5.26], [11.34, 11.73, 7.74], [4.68, 6.86, 11.26], [2.43, 8.5, 12.14], [7.9, 1.58, 5.05], [9.17, 4.13, 5.17], [6.61, 5.53, 9.32], [7.26, 10.45, 2.95], [9.92, 8.42, 10.09], [11.9, 6.71, 8.32], [11.15, 8.97, 6.86], [5.66, 1.52, 6.88], [10.95, 4.23, 7.54], [0.93, 0.96, 5.66], [3.47, 12.1, 5.75], [2.21, 6.84, 9.79], [8.46, 8.56, 5.32], [3.71, 9.46, 9.88], [10.17, 10.52, 2.01], [0.87, 6.88, 1.8], [4.12, 6.33, 5.44], [8.34, 0.6, 7.84], [10.48, 6.4, 5.64], [2.88, 5.09, 3.25], [4.36, 10.59, 3.05], [0.77, 0.09, 10.25], [6.12, 4.27, 11.78], [11.33, 4.29, 0.27], [2.05, 5.23, 7.37], [5.03, 10.89, 7.98], [10.2, 7.18, 0.57], [6.65, 8.57, 9.84], [5.95, 3.89, 4.95], [0.0, 6.85, 11.2], [8.65, 4.9, 1.04], [2.34, 0.57, 3.1], [6.18, 8.46, 7.04], [2.06, 11.27, 7.93], [5.44, 9.16, 0.65], [4.89, 4.08, 7.53], [5.84, 8.24, 4.09], [8.0, 3.45, 7.46], [2.15, 8.42, 7.51], [10.48, 1.83, 6.05], [8.59, 9.99, 7.95], [1.46, 9.92, 2.5], [6.05, 0.25, 0.94], [7.49, 6.93, 11.75], [8.63, 0.46, 2.39], [6.86, 5.92, 6.47], [11.68, 0.09, 3.53], [11.97, 9.65, 0.13], [4.42, 6.85, 8.29]], "Zr": [[8.25, 9.89, 0.11], [1.73, 2.26, 8.05], [10.24, 2.71, 2.67], [5.56, 5.92, 1.86], [6.45, 10.98, 5.61], [11.15, 8.59, 3.72], [1.03, 3.3, 2.15], [8.52, 1.9, 12.04], [5.35, 1.06, 3.79], [8.27, 7.91, 2.33], [10.58, 2.06, 9.44], [6.83, 11.51, 10.3], [3.24, 2.9, 5.2], [0.36, 3.96, 5.05], [6.74, 2.42, 9.66], [8.92, 6.91, 7.92], [1.87, 2.39, 11.47], [1.16, 7.08, 4.93], [9.69, 11.18, 5.17], [7.78, 5.87, 3.81], [7.02, 3.06, 2.34], [2.91, 11.6, 0.33], [9.55, 5.01, 10.3], [10.05, 11.43, 10.43], [4.12, 2.48, 1.19], [3.97, 0.92, 9.79]]}}, "density": {"method": "The volume that VASP's r²SCAN gave after the learned potential's quench.", "known_error": "Against 31 measured amorphous metals it was 3% high on average, and its root-mean-square error in a change was 9%.", "g_per_cm3": 12.5}, "resistivity": {"method": "Calculated by the Kubo–Greenwood formula, in r²SCAN without spin, by our plane-wave PAW DFT code, at 500 eV on a shifted 3×3×3 mesh. The formula's delta function is broadened to a half-width of 0.1 eV at 1/e of its height. The conductivity is averaged over the axes. The structure is VASP's relaxed one, with no thermal motion, so the temperature enters only by the Fermi function. Spin–orbit coupling, localisation beyond the cell, and a real sample's impurities, voids and surfaces are left out.", "known_error": "It narrowly missed our bar on 93 measured amorphous metals with under 40% of Mn, Fe and Co. It was about 10% low on average, and the root-mean-square error of the logarithm was 26% (32% among films), against 53% for one constant. By a split made afterwards, the 71 that are based on transition metals give 21% against 28%, with 83% of clearly different pairs in the right order, where our bar is 85%. All ten that measure over 300 µΩ cm came out at 0.4 to 0.7 of that. Only one of the 93 held nitrogen, and none was a boride or phosphide of an early transition metal.", "cautions": ["Some of these results are doubtful; see the notes after them."], "at_300_k_microohm_cm": 163.0, "at_other_broadenings_microohm_cm": {"0.05 eV": 163.0, "0.2 eV": 160.0, "0.4 eV": 158.0}, "notes_on_the_results": {"cautions": ["In this cell, Bragg reflections are stronger than in most of our glasses, and such partial order can lower the resistivity.", "Among the checked alloys that were calculated at 100 to 200 µΩ cm, one constant did as well as this method (22%), so a small difference from another such alloy may not be real."]}}, "density_of_states": {"method": "Our sums over the same levels, in r²SCAN without spin, by our plane-wave PAW DFT code, each broadened by exp(−x²/s²) with s = 0.15 eV, and counting both spins.", "known_error": "It wasn't checked against measurements. A measured Sommerfeld coefficient is larger than the bare one, by the electrons' coupling to vibrations and spins.", "at_the_fermi_level_per_ev_and_atom": 0.78}, "run_times": ["r²SCAN ground state and Kubo–Greenwood sums in our DFT code (100 atoms): 415 s on 16 vCPUs (AMD EPYC)."]}